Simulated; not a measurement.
{"formula": "NiO", "space_group": "Fm-3m", "property": "the optical frequencies, with the atoms that move in each", "method": {"name": "lattice dynamics at Γ, starting from the crystal as relaxed in rVV10", "program": "VASP 6.6.1", "run_in": "rVV10", "as_run": ["VASP calculated the vibrations at Γ from displacements in rVV10, for the relaxed crystal, in its magnetic order and averaged over that order's domains."], "in_general": "The harmonic frequencies at the zone centre of the primitive cell are calculated in the ground state's own method and magnetic order, for a metal or an insulator. They leave out the longitudinal shift, anharmonicity and the rest of the zone, so they can't show that a crystal is stable. Against 15 or more crystals' measurements, r²SCAN's and HSE06's highest frequency was typically 2 or 3% off, more if soft. Our DFT code gives the force constants, or VASP the forces on displaced atoms, from which our own scripts take them. The scripts impose the crystal's symmetry and the acoustic sum rule, and find the modes."}, "notes": ["VASP calculated the vibrations at Γ from displacements in rVV10, for the relaxed crystal, in its magnetic order and averaged over that order's domains."], "structure": {"cell": {"a": 4.224}, "sites": [["Ni", "4a", 0, 0, 0], ["O", "4b", 0.5, 0.5, 0.5]], "relaxed_in": "rVV10", "starting_structure": "a measured one from the Crystallography Open Database"}, "values": {"lowest_optical_vibration_at_Γ_in_cm⁻¹": 336, "highest_vibration_at_Γ_without_the_longitudinal_shift_in_cm⁻¹": 336}, "notes_on_the_results": {"notes": ["Optical vibrations at Γ in cm⁻¹: 336 (×3). Its kinetic energy is 79% O and 21% Ni. In a polar crystal these are the transverse frequencies.", "Each element's frequency in cm⁻¹, if one of its atoms moved in every primitive cell, all in step, with the other atoms held, as a root mean square over sites and directions: Ni 155 and O 298. That leaves out the forces between an atom and its own copies, the nearest 3.0 Å away, so an atom that moved alone could be far faster. The root mean square of all the frequencies at Γ, with the three acoustic ones as zero, is 238 cm⁻¹."]}, "run_times": {"this_calculation": ["VASP, rVV10 forces in one displaced cell for Γ phonons, 4 runs (4 atoms, 784 k-points, spin-polarised): 1.9 to 2.3 min each on 16 vCPUs, summing to 8.3 min."]}}